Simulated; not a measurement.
{"formula": "GaSe2", "space_group": "P-1", "property": "Seebeck coefficient against doping and temperature", "of": {"carriers": "holes"}, "method": {"name": "Boltzmann equation at a constant relaxation time, on r²SCAN's bands with spin–orbit coupling and without rVV10", "program": "The DFT code and BoltzTraP2 26.3.1", "known_error": "In our tests on 18 doped crystals with gaps under 1 eV in r²SCAN, it missed 76 measured coefficients by 24 μV/K in the median, and nine in ten by under 100."}, "notes": ["BoltzTraP2 interpolated the bands from 643 k-points that symmetry leaves distinct, and misses further points near the edges by about 1 meV.", "Each mass is that of one parabolic band with as many holes and the same conductivity or Seebeck coefficient. Those are of the holes alone, and count the undoped crystal's own among them.", "The values without an axis are for grains of all orientations side by side. In so low a symmetry the axes are the conductivity's principal ones, which are found anew at each doping and temperature.", "While one sign of carrier conducts, the coefficient depends on how the relaxation time changes with energy, and not on its length. The second set of values has scattering in proportion to the density of states, which in doped crystals missed measurements by more, nearly always falling short, and sometimes had the wrong sign.", "The highest power factor is sought among the dopings of 10¹⁷ to 10²¹ per cm³ that give the coefficient the carriers' own sign, and leave the Fermi level within 0.5 eV of the gap.", "Doping only moves the Fermi level in the static crystal's bands, which is crude at 10²¹ per cm³. Phonon drag and polarons are left out, and whether the crystal can be so doped or so heated isn't calculated."], "caution": "Some of these results are doubtful; see the notes after them.", "structure": {"cell": {"a": 3.851, "b": 5.271, "c": 7.83, "alpha": 100.43, "beta": 96.9, "gamma": 96.34}, "sites": [["Ga", "2i", 0.2134, 0.5027, 0.3329], ["Se", "2i", 0.1622, 0.6969, 0.0879], ["Se", "2i", 0.3184, 0.779, 0.6308]], "relaxed_in": "r²SCAN+rVV10", "starting_structure": "a calculated one from the Alexandria database"}, "values": {"net_doping_per_cm3": [1e+18, 1e+19, 1e+20, 1e+21], "seebeck_coefficient_microvolt_per_K": {"300 K": [674, 476, 280, 99], "600 K": [662, 540, 343, 148], "900 K": [-293, 351, 371, 175]}, "seebeck_coefficient_with_scattering_by_density_of_states_microvolt_per_K": {"300 K": [623, 425, 235, 80], "600 K": [-157, 504, 328, 151], "900 K": [-427, -336, 336, 194]}, "seebeck_coefficient_by_axis_microvolt_per_K": {"best conducting": {"300 K": [688, 490, 294, 110], "600 K": [671, 554, 357, 159], "900 K": [-306, 353, 382, 186]}, "second": {"300 K": [650, 452, 257, 89], "600 K": [669, 525, 328, 133], "900 K": [-316, 357, 357, 160]}, "third": {"300 K": [666, 467, 268, 71], "600 K": [619, 508, 310, 110], "900 K": [-148, 330, 331, 133]}}, "conductivity_over_relaxation_time_1e18_per_ohm_m_s": {"300 K": [0.013, 0.13, 1.3, 12], "600 K": [0.012, 0.11, 1.1, 10], "900 K": [0.12, 0.13, 1.0, 9.4]}, "conductivity_over_relaxation_time_by_axis_1e18_per_ohm_m_s": {"best conducting": {"300 K": [0.022, 0.22, 2.2, 23], "600 K": [0.023, 0.22, 2.1, 21], "900 K": [0.25, 0.26, 2.0, 20]}, "second": {"300 K": [0.01, 0.1, 0.99, 7.9], "600 K": [0.0079, 0.076, 0.74, 6.4], "900 K": [0.08, 0.076, 0.62, 5.5]}, "third": {"300 K": [0.0074, 0.074, 0.73, 5.5], "600 K": [0.0057, 0.054, 0.52, 4.1], "900 K": [0.036, 0.051, 0.4, 3.3]}}, "undoped_seebeck_coefficient_microvolt_per_K": {"600 K": -491, "900 K": -360}, "undoped_seebeck_coefficient_with_scattering_by_density_of_states_microvolt_per_K": {"600 K": -614, "900 K": -410}, "undoped_seebeck_coefficient_by_axis_microvolt_per_K": {"best conducting": {"600 K": -508, "900 K": -372}, "second": {"600 K": -530, "900 K": -365}, "third": {"600 K": -270, "900 K": -256}}, "undoped_conductivity_over_relaxation_time_1e18_per_ohm_m_s": {"600 K": 0.0077, "900 K": 0.15}, "undoped_conductivity_over_relaxation_time_by_axis_1e18_per_ohm_m_s": {"best conducting": {"600 K": 0.015, "900 K": 0.3}, "second": {"600 K": 0.0057, "900 K": 0.097}, "third": {"600 K": 0.0022, "900 K": 0.041}}, "undoped_carriers_of_each_sign_per_cm3": {"600 K": 8.4e+16, "900 K": 1.8e+18}, "fermi_level_below_the_valence_band_top_eV": {"300 K": [-0.14, -0.08, -0.02, 0.08], "600 K": [-0.33, -0.21, -0.09, 0.05], "900 K": [-0.47, -0.36, -0.18, 0.02]}, "conductivity_mass_in_electron_masses": {"300 K": [2.1, 2.1, 2.1, 2.3], "600 K": [2.5, 2.5, 2.5, 2.7], "900 K": [2.8, 2.8, 2.8, 3.0]}, "seebeck_mass_in_electron_masses": {"300 K": [4.0, 4.0, 4.0, 3.6], "600 K": [3.4, 3.4, 3.3, 3.0], "900 K": [2.8, 2.8, 2.8, 2.6]}, "highest_power_factor_over_relaxation_time_1e10_W_per_m_K2_s": {"300 K": 14, "600 K": 24, "900 K": 29}, "doping_at_that_power_factor_per_cm3": {"300 K": 4e+20, "600 K": 7e+20, "900 K": 9e+20}, "seebeck_coefficient_at_that_power_factor_microvolt_per_K": {"300 K": 162, "600 K": 180, "900 K": 184}, "gap_of_these_bands_eV": 0.74}, "ground_state": {"method": "r²SCAN+rVV10", "program": "dft", "energy_above_hull_meV_per_atom": 89, "magnetic_order": "none"}, "notes_on_the_results": {"notes": ["The undoped crystal's own electrons and holes change the coefficient by 10 μV/K or more up to 10¹⁸ per cm³ at 600 K and up to 10¹⁹ at 900 K, and the second set's often at heavier doping and lower temperature too. Those values, of which some even have their sign reversed, hang on the gap, and on giving electrons and holes the same relaxation time. r²SCAN usually makes a gap too narrow. HSE06 gives these bands a gap of 1.34 eV.", "The bands have a gap of 0.74 eV, against a gap of 0.74 eV without spin–orbit coupling.", "Within 0.3 eV of their top, the valence bands have maxima at a point near k = (0.09, 0.31, 0.02) (2 valleys). Here k is in the reciprocal axes of the conventional cell. Valleys with a barrier of under 15 meV between them count as one.", "The undoped values hang on the gap, and the coefficient above all on the assumption that electrons and holes have the same relaxation time. At 600 K they hold only for a perfect crystal, since a real one's defects can outnumber so few carriers. At 300 K the gap is too wide for the sums to give them.", "The remaining notes are on the crystal's structure and ground state.", "At its size, the gap in r²SCAN+rVV10 is typically 20 to 40% too narrow, by our tests, and can be under half the real one."]}, "run_times": {"this_property": ["r²SCAN single point, 2 runs (6 atoms): 8 s (72 k-points) and 10 s (240 k-points) on 4 vCPUs.", "r²SCAN single point with band energies (6 atoms, 162 k-points, bands at 414 k-points): 9 s on 16 vCPUs (AMD EPYC).", "r²SCAN single point with band energies, 3 runs (6 atoms, 162 k-points): from 12 s (bands at 39 k-points) to 13 s (bands at 15 k-points) on 4 vCPUs (AMD EPYC), summing to 38 s.", "r²SCAN+SOC single point with band energies, 3 runs (6 atoms, 140 k-points): from 35 s (bands at 122 k-points) to 63 s (bands at 260 k-points) on 16 vCPUs (Intel Xeon), summing to 2.5 min.", "BoltzTraP2, band interpolation and Boltzmann transport (6 atoms, 4 bands, 643 irreducible k-points): 10 s on 4 vCPUs (AMD EPYC).", "BoltzTraP2, band interpolation and search for valleys (6 atoms, 4 bands, 643 irreducible k-points): 8 s on 4 vCPUs (AMD EPYC).", "Together these used 47 vCPU-minutes."]}}